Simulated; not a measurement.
{"formula": "AgNbBr6", "space_group": "R-3", "property": "relaxed structure and formation energy", "method": {"name": "r²SCAN+rVV10", "program": "dft"}, "notes": ["A learned potential took the relaxation's first steps, and DFT finished it. No distortion of lower symmetry was looked for, except any that an order of spins or orbitals brings, so the crystal may be unstable against one.", "The hull is built from a list of measured and predicted phases of these elements, in the same method. Most of those were relaxed by a learned potential and then loosely by DFT, which in a few left the potential's cell as it was.", "In our tests the cohesive energies of 22 transition metals missed by 0.4 eV per atom on average, and a compound carries its elements' errors in proportion.", "Our list of phases has no other structure of this formula, so none was compared.", "r²SCAN+rVV10 puts Cu's and Ag's filled d levels too high, so such a compound's gap is typically 1 to 2 eV too narrow, and can close."], "structure": {"cell": {"a": 6.553, "c": 18.089}, "sites": [["Ag", "3a", 0, 0, 0], ["Nb", "3b", 0, 0, 0.5], ["Br", "18f", 0.0188, 0.3257, 0.4201]], "relaxed_in": "r²SCAN+rVV10", "before_relaxation": {"source": "a calculated one from the Alexandria database", "space_group": "R-3", "cell": {"a": 6.793, "c": 18.449}, "sites": [["Ag", "3a", 0, 0, 0], ["Nb", "3b", 0, 0, 0.5], ["Br", "18f", 0.0068, 0.3114, 0.4207]]}}, "values": {"formation_energy_eV_per_atom": -0.849, "energy_above_hull_meV_per_atom": 16, "cohesive_energy_eV_per_atom": 3.2, "band_gap_eV": 1.19, "gap_is_direct": false, "least_direct_gap_eV": 1.25, "density_g_per_cm3": 5.04, "volume_Å3_per_atom": 28.03, "magnetic_order": "none", "dimensions_of_bonding": 3, "is_polar": false, "nearest_neighbours_Å": {"Nb–Br": 2.53, "Ag–Br": 2.81}, "neighbours": {"Ag": "6 Br at 2.81 Å [AgBr₆ octahedron]", "Nb": "6 Br at 2.53 Å [NbBr₆ octahedron]", "Br": "1 Nb at 2.53 Å and 1 Ag at 2.81 Å (Nb–Br–Ag 130°)"}, "lowest_mixture_of_other_formulas": [{"formula": "NbBr5", "space_group": "Pnma", "share_of_atoms": 0.75, "formation_energy_eV_per_atom": -1.008, "structure_is_from": "the Materials Project"}, {"formula": "AgBr", "space_group": "Fm-3m", "share_of_atoms": 0.25, "formation_energy_eV_per_atom": -0.436, "structure_is_from": "the Materials Project"}], "energy_above_that_mixture_meV_per_atom": 16}, "notes_on_the_results": {"notes": ["Through its 6 Br, Ag shares corners with 6 Nb. Through its 6 Br, Nb shares corners with 6 Ag.", "The formation energy is relative to fcc Ag, bcc Nb and solid Br₂.", "No moments survive from a start with parallel spins.", "The band gap is indirect, from the zone-boundary point k = (0, 0.5, 1) to the zone-boundary point k = (0.5, 0, 0.5). The least direct gap lies at the zone-boundary point k = (0, 0.5, 1). Here k is in the reciprocal axes of the conventional cell."], "on_the_method": {"known_error": "On compounds with a large volume per atom in our tests, it missed measured formation enthalpies by 0.06 eV per atom and volumes by 1.7% on average. Its competing phases and elements may have used any of our builds. Put on one zero, their energies agreed within 0.13 meV per atom in nine of ten, but about one magnetic run in fifty ended in another state."}}, "run_times": {"relaxation_and_ground_state": ["The learned potential PET-MAD, first guess at the structure, which DFT may not use (8 atoms): 18 s on 4 vCPUs (AMD EPYC).", "r²SCAN+rVV10 single point, 2 runs (8 atoms): 7 s (50 k-points, spin-polarised) and 8 s (200 k-points) on 4 vCPUs (AMD EPYC).", "r²SCAN+rVV10 relaxation (8 atoms, 50 k-points, 6 steps): 9 s on 4 vCPUs (AMD EPYC).", "r²SCAN+rVV10 single point with band energies, 2 runs (8 atoms, 50 k-points): 9 s (bands at 74 k-points) and 15 s (bands at 63 k-points) on 4 vCPUs (AMD EPYC).", "Together these used 4.4 vCPU-minutes."]}}